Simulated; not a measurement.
{"formula": "YCoNiGa2", "space_group": "I-4m2", "property": "relaxed structure and formation energy", "method": {"name": "r²SCAN", "program": "dft", "known_error": "On magnetic metals in our tests, it missed measured formation enthalpies by 0.08 eV per atom and volumes by 2% on average. Its competing phases and elements may have used any of our builds. Put on one zero, their energies agreed within 0.13 meV per atom in nine of ten, but about one magnetic run in fifty ended in another state."}, "notes": ["A learned potential took the relaxation's first steps, and DFT finished it. No distortion of lower symmetry was looked for, except any that an order of spins or orbitals brings, so the crystal may be unstable against one.", "The hull is built from a list of measured and predicted phases of these elements, in the same method. Most of those were relaxed by a learned potential and then loosely by DFT, which in a few left the potential's cell as it was.", "In our tests the cohesive energies of 22 transition metals missed by 0.4 eV per atom on average, and a compound carries its elements' errors in proportion.", "The states at the Fermi level are averaged over about 0.1 eV.", "Our list of phases has no other structure of this formula, so none was compared.", "r²SCAN puts the magnetic metals Cr, Fe and Co too low in energy beside many of their compounds, so one that has been made can seem unstable, most of all where that element is among its competing phases. In our tests, the formation energies of CoSb, Co₂P, Zr₂Co, HfCo₂, FeGe, FeSi and Cr₃Si lay about 0.1 to 0.2 eV per atom above measured ones, but those of Pt's alloys with Cr or Fe (CrPt₃, FePt, FePt₃ and Fe₃Pt) lay about as far below.", "r²SCAN can give a metal moments that are too large, or that the real one lacks, and can choose the wrong order."], "values": {"formation_energy_eV_per_atom": -0.487, "energy_above_hull_meV_per_atom": 80, "cohesive_energy_eV_per_atom": 4.32, "band_gap_eV": 0.0, "states_at_fermi_level_per_eV_per_atom": 0.55, "unenhanced_sommerfeld_coefficient_mJ_per_K2_per_mol_of_atoms": 1.29, "density_g_per_cm3": 7.09, "volume_Å3_per_atom": 16.22, "magnetic_order": "antiferromagnetic", "kind_of_order_is_decided_in_this_method": true, "net_moment_μB_per_formula_unit": 0.0, "dimensions_of_bonding": 3, "is_polar": false, "nearest_neighbours_Å": {"Co–Ga": 2.35, "Ni–Ga": 2.35, "Y–Ga": 3.16}, "neighbours": {"Y": "8 Ga at 3.16 Å, 4 Co at 3.18 Å and 4 Ni at 3.18 Å", "Co": "4 Ga at 2.35 Å, 4 Ni at 2.89 Å and 4 Y at 3.18 Å", "Ni": "4 Ga at 2.35 Å, 4 Co at 2.89 Å and 4 Y at 3.18 Å", "Ga": "2 Co at 2.35 Å, 2 Ni at 2.35 Å, 1 Ga at 2.55 Å and 4 Y at 3.16 Å"}, "lowest_mixture_of_other_formulas": [{"formula": "YNiGa2", "space_group": "Cmmm", "share_of_atoms": 0.8, "formation_energy_eV_per_atom": -0.708, "structure_is_by_analogy": true}, {"formula": "Co", "share_of_atoms": 0.2}], "energy_above_that_mixture_meV_per_atom": 80}, "structure": {"cell": {"a": 4.081, "c": 9.736}, "sites": [["Y", "2a", 0, 0, 0], ["Co", "2c", 0, 0.5, 0.25], ["Ni", "2d", 0, 0.5, 0.75], ["Ga", "4e", 0, 0, 0.3689]], "relaxed_in": "r²SCAN", "before_relaxation": {"source": "a calculated one from the Alexandria database", "space_group": "I-4m2", "cell": {"a": 4.003, "c": 10.2}, "sites": [["Y", "2a", 0, 0, 0], ["Co", "2c", 0, 0.5, 0.25], ["Ni", "2d", 0, 0.5, 0.75], ["Ga", "4e", 0, 0, 0.3738]]}}, "notes_on_the_results": {"notes": ["The formation energy is relative to hcp Y (ferromagnetic in r²SCAN, unlike the real metal; the moments lower that metal by about 40 meV per Y atom), ferromagnetic fcc Co (lower in r²SCAN than its usual form), ferromagnetic fcc Ni and α-Ga.", "The YNiGa₂ in the mixture lies 14 meV per atom below a measured form, which is in space group Cmcm (COD 1523101)."]}, "run_times": {"relaxation_and_ground_state": ["The learned potential PET-OMat, first guess at the structure, which DFT may not use (5 atoms): 9 s on 4 vCPUs (AMD EPYC).", "r²SCAN single point, 9 runs: from 6 s (5 atoms, 400 k-points, light settings) to 25 s (10 atoms, 216 k-points, spin-polarised, light settings) on 4 vCPUs (AMD EPYC), summing to 2.0 min.", "r²SCAN single point, 2 runs (10 atoms, spin-polarised): 10 s (256 k-points, light settings) and 20 s (576 k-points) on 16 vCPUs (AMD EPYC).", "r²SCAN relaxation (5 atoms, 512 k-points, spin-polarised, 6 steps): 22 s on 4 vCPUs (AMD EPYC).", "r²SCAN relaxation, 3 runs (10 atoms, spin-polarised): from 25 s (240 k-points, 6 steps) to 33 s (576 k-points, 4 steps) on 16 vCPUs (AMD EPYC), summing to 85 s.", "r²SCAN single point with band energies (10 atoms, 576 k-points, bands at 240 k-points, spin-polarised): 38 s on 16 vCPUs (AMD EPYC).", "Together these used 51 vCPU-minutes."]}}